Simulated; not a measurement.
{"formula": "ErAsTe", "space_group": "Pnma", "property": "lattice thermal conductivity", "of": {"temperature_K": 600}, "method": {"name": "the phonons' Boltzmann equation with three-phonon, four-phonon and isotope scattering, and wave-like tunnelling between branches, on forces from r²SCAN", "program": "Our DFT code, phono3py 4.13 and FourPhonon 1.3, with our own scripts for the force constants", "known_error": "In our test of r²SCAN near 300 K on 44 crystals that are bonded in three dimensions, it lay typically 13% above single crystals' measured values and 50% above polycrystals', and one in ten was off by a factor of 2."}, "notes": ["The conductivity is a mean over directions, for the perfect lattice as it is at 0 K, whether or not that survives to this temperature.", "The force constants were fitted to the forces in 118 randomly displaced supercells, with Born charges found by perturbation theory in our DFT code with r²SCAN.", "The strongest bonds set the cubic forces' share, which says little of a loosely held atom.", "The carriers' medians are weighted by the heat that each mode carries, and that of the free path needn't be the product of the other two. These medians follow whichever modes still carry the heat, so more scattering can raise them.", "Branches are counted from the lowest at each wavevector.", "The phonons' mesh has 945 wavevectors, and a listed mode's share of the heat is that of all its equivalent wavevectors together. The modes nearest Γ also stand for the longer waves that the mesh misses, so their shares, and those of the lowest frequencies, depend on the mesh.", "Tunnelling between branches is in the conductivity, and is left out of the shares of the heat and of the medians.", "The 4f levels of Er, which scatter phonons and hold heat in a real crystal, are left out.", "Wavevectors q are in the reciprocal axes of the conventional cell.", "Our tests of these vibrations against measurement had no crystal with a partly filled 4f shell in the core.", "The values leave out spin–orbit coupling.", "The remaining notes are on the crystal's structure and ground state.", "Er is calculated as trivalent, with its 4f electrons held in the core, so their moment and levels are left out. Its PAW file is pslibrary's, regenerated with an added f projector that was set by agreement with VASP.", "The ground state's values with spin–orbit coupling are our DFT code's without it, plus the changes that VASP finds in r²SCAN, since our DFT code can't add it with our PAW files that hold 4f electrons in the core."], "caution": "The crystal's structure or ground state is in some doubt; see the notes after the results.", "values": {"conductivity_W_per_m_K": 2.1, "conductivity_by_axis_W_per_m_K": {"a": 2.0, "b": 2.9, "c": 1.5}, "isotopically_pure_conductivity_W_per_m_K": 2.1, "conductivity_in_100_nm_grains_W_per_m_K": 1.7, "conductivity_by_axis_within_one_100_nm_grain_W_per_m_K": {"a": 1.6, "b": 2.3, "c": 1.2}, "frequency_below_which_heat_is_carried_in_100_nm_grains_cm-1": {"50%": 60, "90%": 118}, "percent_of_heat_by_the_lowest_three_branches_in_100_nm_grains": 54, "lattice_thermal_diffusivity_mm2_per_s": 1.3, "isochoric_heat_capacity_MJ_per_m3_K": 1.66, "heat_carriers": {"median_free_path_nm": 12, "median_speed_km_per_s": 2.0, "median_lifetime_ps": 5.7, "percent_of_heat_capacity_that_carries_half_the_heat": 2.0}, "frequency_below_which_heat_is_carried_cm-1": {"50%": 52, "90%": 110}, "percent_of_heat_by_frequency_cm-1": {"0 to 20": 13, "20 to 40": 24, "40 to 60": 21, "60 to 80": 19, "80 to 100": 9, "100 to 120": 6, "120 to 140": 4, "over 140": 4}, "percent_of_heat_by_branch": {"1": 22, "2": 16, "3": 24, "4": 5, "5": 5, "6": 3, "7 to 36": 26}, "modes_that_carry_the_most_heat": [{"branch": 3, "at": "q = (0, 1/15, 0)", "equivalent_wavevectors": 2, "frequency_cm-1": 22, "speed_km_per_s": 3.9, "lifetime_ps": 54, "percent_of_heat": 2.6}, {"branch": 3, "at": "q = (1/9, 0, 0)", "equivalent_wavevectors": 2, "frequency_cm-1": 19, "speed_km_per_s": 3.8, "lifetime_ps": 61, "percent_of_heat": 2.4}, {"branch": 3, "at": "q = (0, 1/15, 1/7)", "equivalent_wavevectors": 4, "frequency_cm-1": 29, "speed_km_per_s": 3.9, "lifetime_ps": 26, "percent_of_heat": 1.9}, {"branch": 1, "at": "q = (1/9, 1/15, 0)", "equivalent_wavevectors": 4, "frequency_cm-1": 16, "speed_km_per_s": 2.1, "lifetime_ps": 68, "percent_of_heat": 1.5}, {"branch": 1, "at": "q = (1/9, 1/15, 1/7)", "equivalent_wavevectors": 8, "frequency_cm-1": 19, "speed_km_per_s": 2.1, "lifetime_ps": 37, "percent_of_heat": 1.4}, {"branch": 3, "at": "q = (1/9, 0, 1/7)", "equivalent_wavevectors": 4, "frequency_cm-1": 26, "speed_km_per_s": 3.7, "lifetime_ps": 22, "percent_of_heat": 1.4}, {"branch": 3, "at": "q = (1/9, 1/15, 1/7)", "equivalent_wavevectors": 8, "frequency_cm-1": 36, "speed_km_per_s": 4.0, "lifetime_ps": 10, "percent_of_heat": 1.4}, {"branch": 3, "at": "q = (1/9, 1/15, 0)", "equivalent_wavevectors": 4, "frequency_cm-1": 32, "speed_km_per_s": 4.2, "lifetime_ps": 12, "percent_of_heat": 1.1}], "heat_capacity_weighted_anharmonic_linewidth_percent_of_frequency": 2.2, "cubic_forces_at_classical_thermal_displacements_percent_of_harmonic": 22, "four_phonon_percent_of_heat_carrying_phonons_scattering": 9, "tunnelling_percent_of_conductivity": 7}, "structure": {"cell": {"a": 7.479, "b": 4.028, "c": 9.842}, "sites": [["Er", "4c", 0.2325, 0.25, 0.1583], ["As", "4c", 0.0969, 0.25, 0.4604], ["Te", "4c", 0.0835, 0.25, 0.851]], "relaxed_in": "r²SCAN", "starting_structure": "a measured one from the Crystallography Open Database"}, "ground_state": {"method": "r²SCAN", "program": "our DFT code", "energy_above_hull_meV_per_atom": 0, "magnetic_order_without_4f_moments": "none"}, "notes_on_the_results": {"notes": ["The conductivity would be 12% higher without four-phonon scattering, and 3% lower in the relaxation-time approximation.", "Our own correction for the longest sound waves, which phono3py's mesh samples poorly, gives 8% of the conductivity.", "The grains' walls are taken to scatter every phonon. The conductivity in grains includes 0.14 W/(m K) of tunnelling, which was calculated again with the walls' scattering added to the modes' widths. The values by axis within one grain include tunnelling.", "Tunnelling isn't calculated again for the mean values without four-phonon scattering and with one isotope of each element, but is held at 0.14 W/(m K).", "By the fitted force constants, the lowest optical mode at Γ is 62 cm⁻¹, moving the atoms mostly along b, with 68% of its kinetic energy on Er and 32% on Te; and the lowest mode of the waves that double the cell, at q = (0, 0, 1/2), is 37 cm⁻¹, moving the atoms mostly along a, with 48% of its kinetic energy on Er, 33% on Te and 19% on As. Under 40 cm⁻¹ the fit can be off by tens of cm⁻¹, and can hide a weak instability. A mode can be low because its atoms are heavy, so these shares needn't show which atom is held most loosely.", "A separate calculation of its harmonic spectrum, by frozen waves, found no imaginary mode at its own wavevectors.", "The remaining notes are on the crystal's structure and ground state.", "Learned potentials relaxed some other structures of this formula and put them higher, and DFT didn't calculate them, so one may still be lower.", "The ground state's band edges weren't searched for again with spin–orbit coupling, so its gap with that may be too wide.", "Without spin–orbit coupling, a narrow gap in r²SCAN of a compound of Sb, Te, Hg or Tl can be too wide as well as too narrow."]}, "run_times": {"this_property": ["Drawing of randomly displaced supercells: 2 s on 4 vCPUs (AMD EPYC).", "Our DFT code, r²SCAN single point, 94 runs: from 13 s (60 atoms, 4 k-points) to 66 s (60 atoms, 18 k-points) on 16 vCPUs, summing to 37 min.", "Our DFT code, r²SCAN single point, 28 runs: from 28 s to 46 s (both of those: 36 atoms, 2×2×2 k-mesh) on 4 vCPUs (AMD EPYC), summing to 18 min.", "Our DFT code, r²SCAN DFPT permittivity and Born charges with their ground state (12 atoms, 126 k-points, 2,640-point k-mesh for the field's response in a reduced basis): 14 min on 16 vCPUs (AMD EPYC).", "Our DFT code, r²SCAN DFPT permittivity and Born charges with their ground state (12 atoms, 540 k-points, 4,368-point k-mesh for the field's response in a reduced basis): 18 min on 32 vCPUs (AMD EPYC).", "phono3py and FourPhonon, phonon Boltzmann transport with three-phonon scattering and randomly sampled four-phonon processes, after a fit of force constants to given forces (12 atoms, 945 three-phonon q-points): 5.3 min on 16 vCPUs (AMD EPYC).", "Together these used 26 vCPU-hours."]}}